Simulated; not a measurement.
{"formula": "CuAuO2", "space_group": "P6_3/mmc", "property": "optical response and colour of a metal", "method": {"name": "r²SCAN", "program": "dft", "known_error": "In our tests on 21 metals, its reflectance near 633 nm missed the measured one by 4 percentage points in the median, but by 19 to 28 in copper, TiN and AuAl₂, and in an earlier test by 38 in VN."}, "notes": ["The spectrum is that of independent particles, without local fields or spin–orbit coupling. The free electrons' damping isn't calculated, but taken as 0.1 eV. The transitions between bands are smeared by 0.1 eV, and their lifetimes, which would smooth peaks and dips, are left out.", "A reflectance is a flat surface's at normal incidence, and the colour is that of its mirror reflection in daylight. They and ε are means over polarisations. The film is free-standing and has that mean ε, and the sunlight is AM1.5G. The sphere is far smaller than the wavelength, and a value for a range is a mean over photon energy.", "r²SCAN puts the filled d bands of Cu and Au too high, so any transitions from them begin too low, in a true metal by some tenths of an eV. These are the figures of the magnetic order that is given, and can change much with that order. The plasma energy and colour can be far off if the moments are false.", "The lowest plasmon is taken as the first energy at which ε₁ rises through zero with an ε₂ under 2, or under 5 if that zero is sharp. The strongest peak of energy loss can lie far higher.", "The remaining notes are on the crystal's structure and ground state.", "Without a U, r²SCAN can turn an insulating oxide or halide with moments into a metal.", "r²SCAN can give a metal moments that are too large, or that the real one lacks, and can choose the wrong order."], "caution": "The crystal's structure or ground state is in some doubt; see the notes after the results.", "values": {"unscreened_plasma_energy_of_free_electrons_eV": 3.41, "least_unscreened_plasma_energy_over_polarisations_eV": 2.77, "polarisation_of_plasmon_and_onset": "across c", "lowest_plasmon_eV": 1.55, "interband_onset_eV": null, "width_of_clear_window_above_plasmon_eV": 0.0, "reflectance_percent": {"450 nm": 35, "550 nm": 32, "633 nm": 32, "650 nm": 33}, "permittivity_at_633_nm": {"ε1": 2.2, "ε2": 7.7}, "interband_ε2": {"0.5 eV": 7.5, "0.75 eV": 17, "1 eV": 31, "1.25 eV": 8.9, "1.5 eV": 4.5, "2 eV": 7.1, "3 eV": 6.9, "5 eV": 6.2}, "colour_CIELAB": {"L*": 64, "a*": -2, "b*": -3, "C*": 4}, "sunlight_absorbed_by_an_opaque_piece_percent": 57, "daylight_through_a_10_nm_film_percent": 49, "width_of_hyperbolic_range_eV": 0.0, "absorption_of_a_small_sphere_in_water_um2_per_um3": {"400 to 700 nm": 20, "700 to 1350 nm": 13}, "mean_interband_ε2_from_800_to_2500_nm": 15}, "structure": {"cell": {"a": 2.985, "c": 12.142}, "sites": [["Cu", "2a", 0, 0, 0], ["Au", "2c", "1/3", "2/3", 0.25], ["O", "4f", "1/3", "2/3", 0.0836]], "relaxed_in": "r²SCAN", "starting_structure": "a calculated one from the Alexandria database"}, "ground_state": {"method": "r²SCAN", "program": "dft", "energy_above_hull_meV_per_atom": 0, "magnetic_order": "ferromagnetic", "kind_of_order_is_decided_in_this_method": false}, "notes_on_the_results": {"notes": ["The free electrons' plasma energy is 3.41 eV (3.7 across c and 2.8 along c). The plasmon is given for light polarised across c, where the crystal conducts best. That polarisation's ε₁ first rises through zero at 0.68 eV, but with an ε₂ of 11 that is too damped to count as a plasmon. The lowest zero that is sharp, or has little loss, is the plasmon at 1.55 eV. By axis, the lowest plasmons are: 1.55 eV (a zero at 0.68 eV is too damped) across c and 7.28 eV (a zero at 0.49 eV is too damped) along c.", "Up to 8 eV, the mean ε₂ of the transitions between bands has local peaks of 38 at 0.9 eV, 9.6 at 2.5 eV and 8.1 at 4.3 eV. For light polarised across c, the ε₂ of the transitions between bands is already over 1 at 0.3 eV, the lowest energy that is looked at, so no onset is given. It is over 1 at the plasmon, so no clear window, in which it would stay under 1, opens there.", "At 633 nm, by axis, ε is 3.3 + 5.2i across c and 0.12 + 13i along c. Depending on the polarisation, it reflects 24% across c and 46% along c, a contrast of 21 points by the unrounded values.", "Between 0.5 and 5 eV, a small sphere of it in water absorbs with its most prominent peak at 1.46 eV, where its cross-section for each volume is 29 μm² per μm³ and ε is −3.1 + 4.1i for the polarisation that absorbs most. By 5 eV that cross-section has risen further, to 62. The sphere's plasmon needs ε₁ near −3.5 and a small ε₂.", "From 4.71 eV to 5.88 eV, ε₁ is negative for one polarisation and positive for another, and that is the widest of several such stretches. But to count as hyperbolic it has to be larger in size than ε₂ in both, and no such range is 0.05 eV wide. Within that stretch it comes nearest at 5.39 eV, where ε is −2.8 + 4.4i across c and 6.0 + 8.9i along c.", "The remaining notes are on the crystal's structure and ground state.", "The magnetic order is undecided, since the lowest states are too close to rank with confidence.", "A non-collinear magnetic order, of which none was calculated, is likely to be lower."]}, "run_times": {"this_property": ["r²SCAN single point with independent-particle optics (8 atoms, 1,156 k-points, 83 bands, k·p interpolation between the k-points, spin-polarised): 2.4 min on 4 vCPUs (Intel Xeon)."]}}